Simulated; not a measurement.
{"formula": "YBi(PO4)2", "space_group": "I-4m2", "property": "point defect", "of": {"defect": "Mg on Y's site"}, "method": {"name": "HSE06 supercell at one k-point, with the atoms held where r²SCAN left them after a search in PBEsol, and corrected for its size", "program": "VASP 6.6.1, with our DFT code for the band gap and the permittivities, and pydefect 0.10.1 for the correction", "known_error": "Only two deep acceptors' levels were checked, which were 0.06 and 0.13 eV deeper than measured; it binds localised holes less deeply than our study in r²SCAN, by up to 2 eV in the widest gaps."}, "notes": ["Charges from +1 to −1 were calculated, in a supercell of 72 atoms whose images lie 9.9 Å apart. There, at one mean-value k-point, away from Γ, VASP relaxed eight defect structures with PBEsol, and then, with r²SCAN, the best at each charge that the defect held. A relaxation stops, often at its first step in the second functional, once it is predicted to gain under 4 meV more in the first or 8 meV in the second, and that gain is counted. One that runs out of steps may have up to 50 meV left. The size correction (after Kumagai and Oba) uses a static permittivity of 13.4 to 16.6 by axis.", "Only the nearest neighbours are listed, so longer bonds may be left out.", "In such a compound of Bi, HSE06's gap may be too wide as well as too narrow, and the levels' depths err with it.", "The remaining notes are on the crystal's structure and ground state.", "With spin–orbit coupling a gap in r²SCAN is usually too narrow, so it needn't be nearer the real one than the gap without."], "caution": "Some of these results are doubtful; see the notes after them.", "values": {"host_band_gap_eV": 6.24, "stable_charges": [0, -1], "further_charges_may_be_stable": true, "transition_levels": [{"charges": "0/-1", "above_valence_band_eV": null, "below_conduction_band_eV": null}]}, "structure": {"cell": {"a": 7.015, "c": 6.11}, "sites": [["Y", "2a", 0, 0, 0], ["Bi", "2c", 0, 0.5, 0.25], ["P", "2b", 0, 0, 0.5], ["P", "2d", 0, 0.5, 0.75], ["O", "8i", 0.1696, 0, 0.6606], ["O", "8i", 0.3247, 0, 0.0966]], "relaxed_in": "r²SCAN", "starting_structure": "a calculated one, made by putting other elements into a structure from the Materials Project or the Crystallography Open Database and relaxing it with the learned potential PET-OMat"}, "ground_state": {"method": "r²SCAN", "program": "our DFT code", "energy_above_hull_meV_per_atom": 22, "magnetic_order": "none"}, "notes_on_the_results": {"notes": ["VASP then ran HSE06 on two of the defect's structures and on the perfect cell, with the atoms held. Those are the states that were stable in r²SCAN or might become so, and the hybrid hasn't tested any other charge. The valence-band top is the perfect cell's highest level, moved by r²SCAN's step from its k-point to the true top, and the gap of 6.2 eV is HSE06's by our DFT code. These values leave out spin–orbit coupling, which narrows the ground state's gap by 1.26 eV.", "As the Fermi level rises through the gap, the defect's charge goes from 0 to −1. (0/−1) isn't settled: at a charge of 0, the study in r²SCAN, with self-interaction taken out, traps its hole, and the hybrid binds it less than that study does, and by under 0.6 eV if at all, on a structure from that study. It isn't known whether the defect can turn positive.", "Counting from the valence-band top, the study from r²SCAN's energies, in the same gap, has (0/−1) at 0.87 eV. That study's energy at a charge of 0 isn't plain r²SCAN's, whose self-interaction tends to spread a carrier. The trapped hole's energy is taken from its orbital, as calculated in the same structure without that carrier.", "At a charge of −1, it has 8 O at 2.32 to 2.36 Å, where Y had 8 O at 2.35 to 2.39 Å.", "With self-interaction taken out, the study in r²SCAN traps a hole 0.87 eV from the valence-band top, at a charge of 0. Methods can differ by half an eV or more on such a carrier, even on one structure.", "These further numbers aren't settled. A state at a charge of 0 isn't counted, since a carrier is bound less than in r²SCAN with its self-interaction taken out. If it is counted, then by HSE06's own states, at 0 and −1, (0/−1) lies 0.21 eV above the valence-band top.", "No starting structure put a second hole into the first one's distortion, so a state with two may lie lower than any here, which would deepen its level or add one.", "The remaining notes are on the crystal's structure and ground state.", "Without spin–orbit coupling, a wide gap in r²SCAN of an oxide of Bi is typically within about 10% of the measured edge of absorption."]}, "run_times": {"this_property": ["Our DFT code, r²SCAN single point (12 atoms, 4×4×4 k-mesh): 8 s on 4 vCPUs (AMD EPYC).", "Our DFT code, HSE06 single point with band energies (12 atoms, 32 k-points, bands at 2 k-points): 12 s on 16 vCPUs (AMD EPYC).", "Our DFT code, r²SCAN single point with band energies (12 atoms, 5×5×5 k-mesh, bands at 4 k-points): 9 s on 4 vCPUs (Intel Xeon).", "Our DFT code, r²SCAN DFPT Γ-point phonons, permittivity and Born charges with their ground state (12 atoms, 4×4×4 k-mesh, further k-points of its own for the field's response): 21 s on 16 vCPUs (AMD EPYC).", "pydefect, finite-size charge corrections, 15 runs: 1 to 3 s each on 4 vCPUs, summing to 33 s.", "Its runs, timed or not, include those on the perfect crystal, and the semilocal search for the defect's structures."]}}